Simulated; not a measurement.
{"film": "amorphous In–Sn oxide (In:Sn = 1:1)", "defect": "one H in an oxygen vacancy", "series": "Single H atoms in oxygen vacancies in amorphous In–Sn oxide (In:Sn = 1:1), from site to site", "method": "Plane-wave PAW DFT in our DFT code, at the one k-point (¼, ¼, ¼) and at the film's own fixed lattice. r²SCAN found the structures, with the middle of a smooth cutoff at 330 eV in the searches and then at 540 eV. HSE06, DD-PBE0 and HISS are single points at those structures, at 510 eV. DD-PBE0 has 1/ε∞ = 0.252 of exact exchange, by the film's calculated ε∞, and HISS is a double range-separated hybrid. An even number of electrons was relaxed without spin, and then tested for a lower magnetic state in r²SCAN, but in the hybrids only at saddles with a narrow gap. \"HSE06, relaxed\" is no single point, but has each structure converged again in HSE06. At each charge DFT relaxed starting structures about the site, and for a full shell that stayed there a learned potential proposed more. The lowest form at the site was taken, which needn't be the lowest in the cell. Where hops were searched, it then settled, step by step, into any lower minimum that it reaches with its electrons kept, either over less than 0.2 eV or, if that minimum is no hop away, by a way no higher than its lowest hop. Values are for the settled form unless they say otherwise. Only forms with the H on metal were searched, and a hydroxyl beside trapped electrons may lie lower, as one did by 1.1 eV in r²SCAN in a cell of amorphous SnO₂. Further electrons count as the defect's if a metal within 4.2 Å of the H has a good share of them, so their trap may be a new bond beside it. Some starts at −1 moved metals, an O or the H by 1 to 3 Å to make room for one, and how fast such a form arises is unknown. The learned potential followed up only the first round of those starts, and only where that gave a new or lower form. A formation energy has the Fermi level at the conduction edge, counts O from ½O₂ and H from ½H₂ at rest, and has Kumagai and Oba's correction for a charge's images. A level (q/q′) is the Fermi level at which those charges tie. Levels are counted from the same method's conduction edge in the perfect cell, with its atoms at rest, so a negative one is in the gap and a positive one in the band. That edge is at Γ, from a 2×2×2 mesh. Electrons that spread over more than a quarter of the atoms are the band's, and give no value. Atoms' shares and charges, lengths and harmonic wavenumbers are r²SCAN's. A free energy adds the ideal gas and three modes for each atom that comes or goes, and no other change in the film's vibrations or edges. To see whether the glass itself had relaxed, each full shell's form was undone, with any missing O put back in the best of up to 25 holes. A form one hop away wasn't, and may include such a gain. It's the end of one of the lowest few hops, and others may end lower. A metal counts as bonded to O and to H within 2.65 and 2.45 Å for In and 2.6 and 2.35 Å for Sn. A bond to O is broken or made if it passes that by 0.15 Å on both sides. Coordinates are in Å from the O, the vacant site, the H or the middle of two H.", "film's_making": "The film is modelled by 6 cubic and periodic cells of 154 atoms, with no surface and no hydrogen of their own. They're fully oxidised (In at +3, Sn at +4), so no cation dopes them, and they have no carriers. A learned potential cooled each from a melt, at 30 K/ps from 1,900 to 700 K, at no pressure. Its cations began mixed at random, and cells so small can't show whether they would separate. 1 more of this film's cells was dropped for beginning to crystallise. r²SCAN relaxed the cells to zero pressure, though a cube keeps a shear stress, mostly of 1 to 2 GPa, and aged them: it put a vacancy (neutral, and +2) or a proton at each O, or a hydride beside each metal atom, relaxed, undid that and relaxed again, and kept forms that were over 0.04 eV lower with no O–O or metal–metal bond. A wider search can still find lower ones. A sputtered or ALD film isn't made so, and its structure may differ.", "known_errors": "A random sample of defects was repeated, across some tens of amorphous oxides of In or Sn with various other cations. At the same structures, 34 r²SCAN levels differed in VASP by 0.03 eV, and 70 formation energies by 0.05 (root mean squares; 2 and 4% of the gap). From each method's conduction edge, 136 levels lay on average 0.53 eV higher in r²SCAN than in the RPA with G₀W₀'s edge, and 0.38 higher in HSE06 (20 and 14% of G₀W₀'s gap). DD-PBE0's and HISS's differed from the RPA's by 2 and 4% of it (root mean squares), though their gaps are 19 and 23% wider. None of those was a one-electron level, or that of a hydroxyl's own search. The following tests are of the same methods in amorphous In–Ga–Zn oxides, and not in this film. At 34 sites r²SCAN's search was repeated with twice the effort and another seed. Of their 60 forms, 49 kept their energy within 0.05 eV. Seven came out lower, by up to 0.4 eV (about 30% of r²SCAN's gap), and four higher, by up to 0.75. Forms in five compositions were relaxed again in cells eight times as large, in r²SCAN at the lower cutoff and with no new search. Some bare vacancies then gave their electrons to the band, and fell by 0.4 to 1.5 eV (30% of r²SCAN's gap or more), so the small cell can hold forms that a film wouldn't. They were all three neutral ones whose filled level lay within 0.3 eV of the conduction edge, three of 13 from there to 0.7, and seven of nine at +1 within 0.6, but none of 13 deeper forms. With electrons kept at the defect, 39 levels moved by 0.05 eV (root mean square; 4% of that gap), and 81 formation energies by 0.06, but 20 others, in which more than five atoms move over 0.5 Å, by 0.18 (15%). Those tests were made before starts that rearrange the film were added at −1. With about twice the starts, that form's energy then stayed within 0.05 eV at 11 of 16 sites, fell at two, by up to 0.7 eV (about half of r²SCAN's gap), and rose at three, by up to 0.5. In cells eight times as large, 20 forms with two electrons trapped beside one H were relaxed again too. Five of the nine whose filled level lay over r²SCAN's conduction edge or within 0.3 eV of it gave them to the band, but none of 11 deeper ones. With their electrons kept, their levels moved by 0.05 eV (root mean square; 3% of r²SCAN's gap).", "lab_check": "Nothing that this method gives for defects in this film has been checked against measurements. Against six measured amorphous oxides with Sn or Mg, HSE06's gaps were on average 31% too narrow, and HISS's and DD-PBE0's 12 and 15% off (root mean squares). What follows is of the same method in oxides of In, Ga and Zn alone. We found no measured thermodynamic level or formation energy of this defect in an amorphous film, so those and their trends with composition are unchecked. In crystalline ZnO, r²SCAN makes H on an O site a shallow donor, as is observed. Five of hydrogen's harmonic wavenumbers in crystalline ZnO and In₂O₃ were 5.3% from measured ones in r²SCAN (root mean square, with the stretches' anharmonicity taken out), which just misses our bar of 5%. This defect's two were 8% low and 5% high. HSE06's gap of amorphous InGaZnO₄ is 21% under measured ones, and DD-PBE0's and HISS's are 8 to 9% over.", "cell": {"atoms": "In28 Sn28 O98", "side_Å": 12.58, "film's_density_g/cm³": 6.7}, "site": "cell 4, site 80 (In2Sn2), an O that was chosen at random, apart from its cell's others", "that_O_in_the_perfect_film": {"its_metals_(and_how_many_O_each_has)": "Sn at 2.00 Å (6 O), Sn at 2.10 Å (6 O), In at 2.17 Å (6 O), In at 2.47 Å (6 O)", "Bader_charge_e": -1.33, "electron's_potential_energy_over_the_mean_at_O_eV": 0.0, "atoms_within_3.5_Å_xyz": "O 0.00 0.00 0.00; Sn 1.75 0.70 -0.68; Sn -1.29 1.66 -0.10; In -1.32 -1.71 -0.08; In 0.48 0.36 2.40; O -2.59 0.03 0.14; O 0.69 2.52 -0.42; O -0.64 -1.47 2.16; O 2.28 0.75 1.31; O -0.85 1.93 1.83; O 0.92 0.33 -2.68; O -0.59 -1.92 -2.08; O -1.54 1.47 -2.06; O 2.69 -1.08 -1.10; O 0.30 -3.23 0.02; O 2.20 -2.10 1.38; Sn -1.12 -0.18 -3.20; Sn 1.49 -2.61 -1.59"}, "cell's_gap_eV": {"r²SCAN": 1.22, "HSE06": 2.2, "DD-PBE0": 2.91, "HISS": 3.18, "HSE06, relaxed": 2.26}, "calculated_static_permittivity_in_the_correction": 15.3, "charges": [{"charge": "+1", "starting_structures": "27", "hydrogen_is": "H on metal", "hydrogen": [{"nearest_O_Å": 2.495, "its_metals": "Sn at 1.84 Å (5 O), Sn at 2.19 Å (5 O), In at 2.32 Å (5 O)", "Bader_charge_e": -0.51}], "from_the_chosen_site_Å": 0.24, "film's_change": {"furthest_move": "O by 0.60 Å", "move_over_0.5_Å": "1 O", "bonds_broken": "1 In–O", "bonds_made": "1 In–O"}, "atoms_within_3.5_Å_xyz": "H 0.00 0.00 0.00; Sn 1.66 0.63 -0.50; Sn -1.34 1.73 0.11; In -1.42 -1.83 0.11; O -2.48 0.01 0.28; O 0.61 2.46 -0.17; O 0.88 0.34 -2.47; O 2.10 0.65 1.50; O -0.62 -1.41 2.19; O -0.61 -1.88 -1.83; O -1.53 1.51 -1.85; In 0.43 0.38 2.78; O -0.90 1.85 2.03; O 2.60 -1.16 -0.90; Sn -1.17 -0.16 -2.98; O 0.25 -3.27 0.22; Sn 1.46 -2.72 -1.40; O 2.19 -2.16 1.56", "H's_wavenumbers_cm⁻¹": [1531, 853, 819], "formation_energy_eV": {"r²SCAN": 2.69, "HSE06": 2.59, "DD-PBE0": 2.91, "HISS": 3.23, "HSE06, relaxed": 2.64}, "of_which_the_images'_correction_in_r²SCAN_eV": 0.07, "a_lower_form_one_hop_away": {"hop": "from H on metal to a hydroxyl", "barrier_in_r²SCAN_eV": 0.98, "formation_energy_eV": {"r²SCAN": 2.16, "HSE06": 1.83, "DD-PBE0": 2.17, "HISS": 2.51, "HSE06, relaxed": 1.88}}, "to_add_for_a_free_energy_eV": {"for its O, against 0.2 bar of O₂": {"100 °C": -0.4}, "for its H, against 0.05 bar of H₂": {"100 °C": 0.32, "250 °C": 0.44}, "note": "Those two gases can't be in equilibrium together. In H₂, water sets a far lower potential for O, which wasn't calculated."}}, {"charge": "0", "starting_structures": "4, of which 2 gave electrons to the conduction band", "hydrogen_is": "H on metal", "hydrogen": [{"nearest_O_Å": 2.194, "its_metals": "Sn at 1.75 Å (5 O), In at 1.97 Å (5 O)", "Bader_charge_e": -0.38}], "trapped_electrons": {"of_the_highest_filled_level": "Sn with 5 O has 18% (and gains 0.43 e), Sn with 5 O has 4% (and gains 0.14 e)", "closest_of_those_metals": "Sn–Sn at 3.35 Å, against 3.23 in the perfect film"}, "from_the_chosen_site_Å": 2.9, "film's_change": {"furthest_move": "O by 0.60 Å", "move_over_0.5_Å": "2 O", "bonds_broken": "1 In–O and 1 Sn–O", "bonds_made": "1 In–O and 1 Sn–O"}, "trapped_electrons'_Kohn–Sham_level_eV": {"r²SCAN": 0.23, "HSE06": -0.09, "DD-PBE0": -0.72, "HISS": -0.51, "HSE06, relaxed": -0.28}, "formation_energy_eV": {"r²SCAN": 5.05, "HSE06": 4.81, "DD-PBE0": 4.84, "HISS": 5.21, "HSE06, relaxed": 4.79}}, {"charge": "−1", "starting_structures": "89, of which 63 gave electrons to the conduction band, 4 trapped their charge elsewhere in the film and 1 went to another place or bonding", "hydrogen_is": "H on metal", "hydrogen": [{"nearest_O_Å": 2.225, "its_metals": "Sn at 1.73 Å (5 O), In at 2.06 Å (5 O)", "Bader_charge_e": -0.38}], "trapped_electrons": {"of_the_highest_filled_level": "Sn with 5 O has 22% (and gains 0.85 e), In with 5 O has 6% (and gains 0.19 e)", "closest_of_those_metals": "Sn–In at 3.40 Å, against 3.95 in the perfect film"}, "from_the_chosen_site_Å": 2.92, "film's_change": {"furthest_move": "O by 0.63 Å", "move_over_0.5_Å": "2 O", "bonds_broken": "1 In–O and 1 Sn–O", "bonds_made": "1 In–O and 1 Sn–O"}, "atoms_within_3.5_Å_xyz": "H 0.00 0.00 0.00; Sn 0.72 0.94 -1.26; In 0.81 -0.67 1.76; O 1.70 -1.44 -0.05; O -1.78 0.81 -1.15; O -0.52 1.11 2.09; O 0.36 2.67 -0.13; In -2.30 1.22 0.82; O 0.89 -0.47 -2.73; O 2.72 1.23 -0.82; O -2.87 -0.72 1.38; Sn 0.60 2.81 1.84; In 1.67 -2.24 -2.06; O -0.54 -1.77 2.94", "H's_wavenumbers_cm⁻¹": [1716, 1034, 707], "trapped_electrons'_Kohn–Sham_level_eV": {"r²SCAN": 0.17, "HSE06": -0.24, "DD-PBE0": -0.89, "HISS": -0.66}, "formation_energy_eV": {"r²SCAN": 5.57, "HSE06": 5.1, "DD-PBE0": 4.82, "HISS": 5.13}, "of_which_the_images'_correction_in_r²SCAN_eV": 0.07, "to_add_for_a_free_energy_eV": {"for its O, against 0.2 bar of O₂": {"100 °C": -0.4}, "for its H, against 0.05 bar of H₂": {"100 °C": 0.33}, "note": "Those two gases can't be in equilibrium together. In H₂, water sets a far lower potential for O, which wasn't calculated."}}], "level_(+1/−1)_from_the_conduction_edge_eV": {"r²SCAN": 1.44, "HSE06": 1.26, "DD-PBE0": 0.95, "HISS": 0.95}, "that_level_with_the_lower_forms_one_hop_away_eV": {"r²SCAN": 1.71, "HSE06": 1.64, "DD-PBE0": 1.33, "HISS": 1.31}, "stable_charge_at_the_conduction_edge,_before_any_hop": {"r²SCAN": "+1", "HSE06": "+1", "DD-PBE0": "+1", "HISS": "+1"}, "those_methods_agree_on_it": true, "formation_energy_of_this_site's_vacancy_with_no_H,_before_any_settling_elsewhere,_by_charge_eV": {"+2": {"r²SCAN": 2.72, "HSE06": 2.71, "DD-PBE0": 3.35, "HISS": 3.77, "HSE06, relaxed": 2.78}, "0": {"r²SCAN": 3.62, "HSE06": 3.43, "DD-PBE0": 3.46, "HISS": 3.99}}, "energy_of_filling_it_from_H₂,_for_each_H,_with_electrons_at_the_conduction_edge_eV": {"from charge 0 to +1": {"r²SCAN": -0.93, "HSE06": -0.84, "DD-PBE0": -0.55, "HISS": -0.76}, "from charge +2 to +1": {"r²SCAN": -0.03, "HSE06": -0.11, "DD-PBE0": -0.44, "HISS": -0.54, "HSE06, relaxed": -0.14}}, "notes": ["At charge 0, in r²SCAN, HSE06, HISS and relaxed HSE06, the highest filled level lies over the conduction edge or within 0.6 eV of it, so in a larger cell the band may take its electrons.", "At charge −1, in r²SCAN and HSE06, the highest filled level lies over the conduction edge or within 0.3 eV of it, so in a larger cell the band may take its electrons.", "At charge −1, relaxing in HSE06 led to another structure, with a move of 0.7 Å, so that has no value."], "note_on_the_runs": "A run of rough relaxations has up to four, with the time of all and the steps of the longest.", "run_times": ["rough r²SCAN relaxations of a search, in our DFT code, 39 runs (154 atoms): 59 to 1,181 s each on 4 vCPUs (AMD EPYC, AMD EPYC 9755, Intel Xeon).", "relaxations with a learned potential, and not DFT, 2 runs (154 atoms): 7 to 8 s each on one shared H100.", "r²SCAN relaxation and single point, in our DFT code, 6 runs (154 atoms): 190 to 515 s each on 8 vCPUs (AMD EPYC, AMD EPYC 9755, Intel Xeon).", "single points in HSE06, DD-PBE0, HISS, with the search for lower states, in our DFT code, 4 runs (154 atoms): 35 to 128 s each on one H100.", "HSE06 relaxation and single point, in our DFT code, 4 runs (154 atoms): 20 to 55 s each on one H100.", "r²SCAN force constants by finite differences, in our DFT code, 3 runs (154 atoms): 218 to 235 s each on 8 vCPUs (AMD EPYC 9755).", "the molecule O₂ in each method, in our DFT code (2 atoms): 72 s on one H200.", "the molecule H₂ in each method, in our DFT code (2 atoms): 55 s on one H200.", "single points in r²SCAN, HSE06, DD-PBE0, HISS, with the search for lower states, in our DFT code (154 atoms): 101 s on one H100.", "single points in HSE06, with the search for lower states, in our DFT code (154 atoms): 33 s on one H100."]}